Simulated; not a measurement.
{"formula": "Rb3Co(CN)6", "space_group": "P2_1/c", "property": "lattice thermal conductivity", "of": {"temperature_K": 600}, "method": {"name": "the phonons' Boltzmann equation with three-phonon, four-phonon and isotope scattering, and wave-like tunnelling between branches, on forces from r²SCAN", "program": "The DFT code, phono3py 4.13 and FourPhonon 1.3, with our own scripts for the force constants", "known_error": "In our tests near 300 K, some in PBEsol, crystals that were too anharmonic for this method or had imaginary modes came out at 0.3 to 4 times the measured value."}, "notes": ["The crystal is taken as perfectly ordered, and any mixing of its elements on one kind of site, as in a solid solution, would usually lower the conductivity, and greatly if their masses differ widely.", "An element's sites are numbered in the order in which the structure lists them.", "Wavevectors q are in the reciprocal axes of the conventional cell.", "The remaining notes are on the crystal's structure and ground state.", "The gap in r²SCAN is typically 20 to 30% too narrow, by our tests.", "r²SCAN puts the magnetic metals Cr, Fe and Co too low in energy beside many of their compounds, so this crystal's energy above the hull may be too high."], "caution": "Some of these results are doubtful; see the notes after them.", "structure": {"cell": {"a": 7.242, "b": 10.615, "c": 8.688, "beta": 108.04}, "sites": [["Rb", "2a", 0, 0, 0], ["Rb", "4e", 0.4986, 0.2281, 0.1269], ["Co", "2c", 0, 0, 0.5], ["C", "4e", 0.1163, 0.6592, 0.0228], ["C", "4e", 0.1738, 0.0556, 0.3925], ["C", "4e", 0.181, 0.0463, 0.6983], ["N", "4e", 0.1952, 0.7439, 0.5406], ["N", "4e", 0.2811, 0.0895, 0.3254], ["N", "4e", 0.2936, 0.0731, 0.8219]], "relaxed_in": "r²SCAN", "starting_structure": "a calculated one from the Materials Cloud three-dimensional crystals database, as copied in the data set Massive Atomic Diversity"}, "values": {"conductivity_W_per_m_K": null}, "ground_state": {"method": "r²SCAN", "program": "dft", "energy_above_hull_meV_per_atom": 38, "magnetic_order": "none"}, "notes_on_the_results": {"notes": ["The conductivity isn't settled, since at 600 K the calculated widths of its phonons are on average 66.9% of their frequencies, counting none as over 100%, and we trust this perturbation theory only up to 8%. Without four-phonon scattering, whose calculated rates are unsure once they are so high, the mean width would be 10.3%. The fitted force constants give no imaginary phonon.", "The solution itself came to 1.48 W/(m K), as a mean over directions. That and the figures below may be far off, and count as no values. In our tests, crystals that were too anharmonic mostly came out at 0.4 to 0.9 times their measured conductivities, but CuI at 4 times. The force constants were fitted to the forces in 70 randomly displaced supercells, with Born charges found by perturbation theory with r²SCAN.", "By direction, the solution came to 1.46 W/(m K) along a, 1.59 along b and 1.36 along c, and its principal values are 1.36, 1.49 and 1.59. The lowest lies 11° from c.", "The heat capacity is 1.78 MJ/(m³ K). In displacements as large as classical thermal motion's, the cubic forces are 24% of the harmonic ones. The strongest bonds set that figure, which says little of a loosely held atom. Over all the modes, most of which carry little heat, the phonons' widths are on average 66.9% of their frequencies, and would be 10.3% without four-phonon scattering. Four-phonon collisions make 65% of the scattering of those that carry the heat.", "Half of the heat is carried by phonons below 30 cm⁻¹, and nine tenths below 73, in a spectrum that reaches 2201 and whose widest gap runs from 585 to 2164. Half is carried by free paths of over 0.73 nm, in modes that hold 0.61% of the heat capacity. Half is carried by phonons that are faster than 1.4 km/s, and half by those that live longer than 0.47 ps. These medians follow whichever modes still carry the heat, so more scattering can raise them.", "By frequency, 32% of the heat is carried below 20 cm⁻¹, and from there, in steps of 10 cm⁻¹, the shares are 16, 21, 5, 9, 6, 4, 2 and 2%, with 3% above 100. By branch, counted from the lowest at each wavevector, the first 6 carry 17, 31, 16, 5, 1 and 1%, and the other 90 together 29%.", "These are the 8 modes with the largest shares of the heat on this mesh of 175 wavevectors, each with its number of equivalent wavevectors, its frequency, speed and lifetime, and their joint share: branch 3 at q = (0, 0, 1/5), ×2, 30 cm⁻¹, 3.5 km/s, 1.6 ps, 8.9%; branch 2 at q = (1/7, 0, −1/5), ×2, 16 cm⁻¹, 1.8 km/s, 3.1 ps, 4.1%; branch 2 at q = (0, 1/5, 1/5), ×4, 19 cm⁻¹, 1.9 km/s, 1.4 ps, 3.6%; branch 2 at q = (0, 0, 1/5), ×2, 14 cm⁻¹, 1.9 km/s, 2.2 ps, 3.5%; branch 2 at q = (1/7, 0, 0), ×2, 13 cm⁻¹, 1.9 km/s, 2.5 ps, 3.5%; branch 2 at q = (1/7, 1/5, 0), ×4, 17 cm⁻¹, 1.8 km/s, 1.1 ps, 2.4%; branch 1 at q = (1/7, 1/5, 0), ×4, 12 cm⁻¹, 1.2 km/s, 2.4 ps, 2.4%; branch 2 at q = (0, 1/5, 0), ×2, 10 cm⁻¹, 1.6 km/s, 2.5 ps, 2.2%. The modes nearest Γ also stand for the longer waves that the mesh misses, so their shares, and those of the lowest frequencies, depend on the mesh. The four-phonon rates are sampled at random, so the lifetime and share of a mode that is scattered mostly that way can be far off.", "It would be 6% higher without four-phonon scattering, the same with one isotope of each element, and the same by relaxation times, which treat every collision as resisting the flow. Tunnelling between modes gives 98% of it, or 1.4 W/(m K), which is left out of the shares of the heat above. In grains of 100 nm, whose walls scatter every phonon, it is 1.48 W/(m K), or 100% as much. That includes 1.4 W/(m K) of tunnelling, which was calculated again with the walls' scattering added to the modes' widths. Of the heat in those grains, tunnelling aside, half is carried below 30 cm⁻¹ and nine tenths below 74, and the lowest three branches carry 63%. With tunnelling, the conductivity within such a grain is 1.46 W/(m K) along a, 1.59 along b and 1.36 along c. Tunnelling isn't calculated again for the mean values without four-phonon scattering and with one isotope of each element, but is held at 1.4 W/(m K).", "By the fitted force constants, the lowest optical mode at Γ is 37 cm⁻¹, with 35% of its kinetic energy on Rb (24% on Rb2 and 11% on Rb1), 25% on N, 22% on C and 19% on Co; and the lowest mode of the waves that double the cell, at q = (1/2, 0, 0), is 10 cm⁻¹, moving the atoms mostly along b, with 61% of its kinetic energy on Rb (41% on Rb2 and 20% on Rb1), 17% on N and 12% on C. Under 40 cm⁻¹ the fit can be off by tens of cm⁻¹, and can hide a weak instability. A mode can be low because its atoms are heavy, so these shares needn't show which atom is held most loosely.", "At 600 K its phonons are strongly damped. Heat then also shifts their frequencies, which is left out, and can change the value by a third or more. The widths and the four-phonon share may be too high, and the conductivity too low, since the crystal has stiff bonds, with phonons up to 2201 cm⁻¹, and where such bonds swing, as in a molecular ion, this method can overstate four-phonon scattering.", "In its harmonic spectrum, by frozen waves, a mode at Γ or on the zone's boundary is too soft, beside the calculation's noise, to be sure of its frequency or that it's real."]}, "run_times": {"this_property": ["Drawing of randomly displaced supercells: 5 s on 4 vCPUs (AMD EPYC).", "r²SCAN single point, 72 runs: from 9 s (96 atoms, 2 k-points) to 34 s (160 atoms, 4 k-points) on 16 vCPUs (AMD EPYC), summing to 19 min.", "r²SCAN single point, 2 runs (96 atoms, 1 k-point): 19 to 21 s each on 4 vCPUs (AMD EPYC).", "r²SCAN DFPT permittivity and Born charges with their ground state (32 atoms, 20 k-points, further k-points of its own for the field's response): 26 s on 16 vCPUs (AMD EPYC).", "phono3py and FourPhonon, phonon Boltzmann transport with three-phonon scattering and randomly sampled four-phonon processes, after a fit of force constants to given forces (32 atoms, 175 three-phonon q-points): 9.7 min on 16 vCPUs (Intel Xeon).", "Together these used 7.7 vCPU-hours."]}}